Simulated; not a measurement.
{"formula": "Sr2PtSn2", "space_group": "C2/m", "property": "Mössbauer parameters", "of": {"nucleus": "119Sn"}, "method": {"name": "r²SCAN", "program": "dft", "known_error": "In our tests its isomer shifts missed 27 measured ones by 0.12 mm/s on average, and its splittings were typically a quarter off, and too large for tin(II)."}, "notes": ["The parameters are for atoms at rest. Velocities are for the γ ray of 23.87 keV. The splitting has the sign of eQVzz, for the excited level's tabulated quadrupole moment Q of −132 mb (Stone, IAEA, INDC(NDS)-0833, 2021). A site's number counts its element's sites in the structure's order.", "The isomer shift is against CaSnO₃ or SnO₂, from the density at the nucleus by a straight line that is fitted to the measured shifts of 27 sites. How well it ranks similar crystals hasn't been tested.", "Spin–orbit coupling is left out, which can move the gradients at and beside Pt and Sn. In our tests it moved some heavy elements' by next to nothing, and Bi's in Bi₂Se₃ by over half."], "values": {"sites": {"Sn1": {"isomer_shift_mm_per_s": 1.97, "quadrupole_splitting_mm_per_s": -1.36, "Vzz_1e21_V_per_m2": 15.5, "asymmetry": 0.61, "Vzz_axis": "at 76° to its shortest bond (to Pt)"}, "Sn2": {"isomer_shift_mm_per_s": 1.95, "quadrupole_splitting_mm_per_s": -1.08, "Vzz_1e21_V_per_m2": 12.9, "asymmetry": 0.26, "Vzz_axis": "at 54° to its shortest bond (to Pt)"}}, "mean_isomer_shift_mm_per_s": 1.96}, "structure": {"cell": {"a": 11.743, "b": 4.741, "c": 11.616, "beta": 117.38}, "sites": [["Sr", "4i", 0.0008, 0, 0.1684], ["Sr", "4i", 0.1886, 0, 0.6146], ["Pt", "4i", 0.2804, 0, 0.1581], ["Sn", "4i", 0.3325, 0, 0.9442], ["Sn", "4i", 0.4857, 0, 0.6205]], "relaxed_in": "r²SCAN", "starting_structure": "a calculated one from the Alexandria database"}, "ground_state": {"method": "r²SCAN", "program": "dft", "energy_above_hull_meV_per_atom": 20, "magnetic_order": "none"}, "notes_on_the_results": {"notes": ["By Löwdin's projections, Sn1's valence shell holds 1.40 s and 2.78 p electrons, of which the p orbital along the axis of Vzz holds 0.82 electrons, and the two across it 0.98 each on average; Sn2's valence shell holds 1.33 s and 3.04 p electrons, of which the p orbital along the axis of Vzz holds 0.86 electrons, and the two across it 1.09 each on average. These counts move charge from anions to cations, so they compare only between sites with like neighbours, and to about 0.03 electron. In our tests such counts followed large changes of a gradient, but not always those of about 10%. In a few test crystals an s electron was worth about +3.6 mm/s of shift, and a p electron −0.4."]}, "run_times": {"this_property": ["r²SCAN single point with electric field gradients, 2 runs (10 atoms): 25 s (800 k-points) and 44 s (1,512 k-points) on 16 vCPUs (AMD EPYC).", "r²SCAN single point (10 atoms, 384 k-points): 22 s on 16 vCPUs (AMD EPYC).", "Together these used 24 vCPU-minutes."]}}